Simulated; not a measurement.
{"formula": "Pt3GeBi5", "space_group": "P31m", "property": "orbital make-up of the electronic states", "method": {"name": "r²SCAN+rVV10, with Löwdin's projections of the states", "program": "our DFT code", "known_error": "In our tests on 61 crystals, our DFT code and VASP agreed within 0.05 eV on a centre and 1 point on a share nine times in ten, but another choice of orbitals often changes a share by 10 to 60% of itself, and typically moves a centre by 0.1 eV, or by 0.3 for an early metal's d and 0.7 for a metal's p."}, "notes": ["Our DFT code projects the states on free atoms' orbitals, made orthogonal by Löwdin's method, and our own script averages over energy, so counts and shares are approximate.", "A shell's centre is the mean energy of the middle 80% of its filled states, over all its element's atoms, and its marks are the means around their 10% and 90% points. Its count includes its share of the bonds, so a formally empty shell has one too.", "Energies are from the Fermi level, and states are counted down to −12 eV, or −17 for Ge 4s, Ge 4p, Bi 6s and Bi 6p. A shell may have gaps between its marks, so its centre is a mean and needn't be a level. Weight in a distant band can pull a mark far out, and the centre too.", "Densities of states are of both spins, and are converged to about 5%, except beside narrow peaks and in dips. Those at the Fermi level are averaged over about 0.1 eV, so beside a steep edge they take in its tail.", "The rest of the states lies in shells that aren't named, such as most elements' outer s, or in no orbital, as between the atoms. Most metals' empty p shells aren't projected on, so their neighbours' counts and shares take in part of that weight.", "These states are calculated without spin–orbit coupling, which would split Bi 6p and Pt 5d."], "structure": {"cell": {"a": 6.564, "c": 5.958}, "sites": [["Pt", "3c", 0.2609, 0, 0], ["Ge", "1a", 0, 0, 0.3052], ["Bi", "2b", "1/3", "2/3", 0.2157], ["Bi", "3c", 0.6241, 0, 0.7092]], "relaxed_in": "r²SCAN+rVV10", "starting_structure": "a calculated one, made by putting other elements into a structure from the Materials Project or the Crystallography Open Database and relaxing it with the learned potential PET-OMat"}, "values": {"filled_shells": {"Pt 5d": {"electrons_per_atom": 9.0, "centre_eV": -3.76, "lower_mark_eV": -5.5, "upper_mark_eV": -2.1}, "Ge 4s": {"electrons_per_atom": 1.7, "centre_eV": -8.04, "lower_mark_eV": -9.7, "upper_mark_eV": -2.4}, "Ge 4p": {"electrons_per_atom": 2.6, "centre_eV": -3.1, "lower_mark_eV": -6.9, "upper_mark_eV": -0.5}, "Bi 6s": {"electrons_per_atom": 1.9, "centre_eV": -11.0, "lower_mark_eV": -12.7, "upper_mark_eV": -5.2}, "Bi 6p": {"electrons_per_atom": 3.0, "centre_eV": -3.26, "lower_mark_eV": -6.8, "upper_mark_eV": -0.7}}, "states_at_the_fermi_level_per_eV_per_atom": 0.4, "mean_states_per_eV_per_atom_in_ranges_from_the_fermi_level": {"−1.5 to 0 eV": 0.48, "−0.3 to 0 eV": 0.37, "0 to 0.3 eV": 0.35, "0 to 1.5 eV": 0.44}, "shares_at_the_fermi_level_percent": {"Bi 6p": 59, "Pt 5d": 17, "Ge 4p": 13, "Bi 6s": 5, "Ge 4s": 1, "the rest": 5}, "states_at_the_fermi_level_per_eV_per_atom_of_its_element": {"Pt 5d": 0.21, "Ge 4s": 0.024, "Ge 4p": 0.45, "Bi 6s": 0.036, "Bi 6p": 0.42}}, "ground_state": {"method": "r²SCAN+rVV10", "program": "our DFT code", "energy_above_hull_meV_per_atom": 75, "magnetic_order": "none"}, "notes_on_the_results": {"notes": ["Within 1.5 eV of the Fermi level the density of states, per eV and atom and averaged over about 0.1 eV, is highest (0.69) at +1.40 eV. Within 1.5 eV of the Fermi level it is lowest (0.27) at +0.90 eV."]}, "run_times": {"this_property": ["Our DFT code, r²SCAN+rVV10 single point with density of states (9 atoms, 6×6×6 k-mesh, 1,584-point k-mesh for the density of states): 34 s on 16 vCPUs (AMD EPYC)."]}}